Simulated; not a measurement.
{"material": "amorphous SiO₂/largely crystalline HfO₂ with an oxide layer of 50% Mg and 50% Po, at 10.9×10¹⁴ cations/cm²", "family": "thinner and thicker dipole layers between amorphous silica and largely crystalline hafnia", "design": {"dopant": "Mg", "codopant": "Po", "share": 50, "cations": 12}, "added_cations_1e14_per_cm2": {"Mg": 5.44, "Po": 5.44}, "method": "Learned potentials made this structure. NEP89 quenched the two films, and PET-MAD relaxed them, and then, with every mass set to 25 u, melted the middle of the stack at 5000 K, held it at 3200 K for 4.5 ps, cooled it to 1400 K in 9 ps and then to 100 K, and relaxed it. r²SCAN at 500 eV (PAW, Γ point, dipole correction) then relaxed it for up to 12 steps, towards 0.12 eV/Å. Atoms tagged 0 stayed where the potentials put them, and those tagged 2 moved as one body. The undoped stacks' and crystalline oxides' values were calculated beforehand in the DFT code, with the same PAW files. A threshold shift is the vacuum step of a blank, which is the same stack with a layer of HfO₂, less this stack's. The blank's layer has as many cations as this one. What HSE06 adds to the blank is taken from a blank with eight. No cell was tested for whether bonds still join the silica to the hafnia.", "check_against_measurements": "At this dose the method failed its check. With La, Al and Y, mean shifts from the blank were 0.37 V off, where predicting no shift gives 0.29, though the three came out in the measured order. From the stack with no layer, which wasn't the check's zero, they were 0.20 V off. The measured values were interpolated or scaled from other doses, and the other elements and quantities are unchecked at this one. Measured with Mg alone, in other stacks: −0.2 V (Ritzenthaler et al., ICICDT 2015) and −0.5 V (Sato et al., VLSI Symposium 2008), both at unknown doses. No measured shift was compared for Po.", "limits": "There is no silicon channel, gate metal or fixed charge, and the layer was put at the interface by hand. The potentials have no explicit long-range electrostatics. PET-MAD's energies favour large dipoles more than r²SCAN's do, so it probably exaggerates differences between layers. The slab's free faces can set its gap. The melt's height is fixed by an assumed volume for each oxide, which the added thickness mostly repeats.", "note": "This is one small glass. Its step scatters from glass to glass by 0.6 to 1.2 V, depending on the layer, so only the mean of many is a prediction. A state's shares are as the DFT code divides it among the atoms, and another division would give other shares.", "zero_of_the_shifts": "The blank only adds HfO₂ to HfO₂, which should shift nothing, yet its vacuum step lies 0.41 ± 0.05 V from that of the stack with no layer, for an unknown cause. So the zero of these shifts is unsure by about that much, and those from the blank were mostly more negative than the measured ones.", "threshold_shift_of_all_cells_V": {"mean": -0.661, "standard_error": 0.072, "cells": 127, "mean_from_the_stack_with_no_layer": -0.252}, "r2SCAN": {"vacuum_step_hafnia_less_silica_eV": -1.069, "slab_gap_eV": 3.219, "highest_filled_state_shares": {"O": 0.86, "Si": 0.0, "Hf": 0.04, "Po": 0.1, "Mg": 0.01}, "lowest_empty_state_shares": {"O": 0.49, "Si": 0.02, "Hf": 0.05, "Po": 0.4, "Mg": 0.05}, "threshold_shift_V": -0.389, "largest_force_left_eV_per_angstrom": 0.244, "dopants": {"Mg": {"effective_coordination_number": 4.47, "oxygen_bond_angstrom": 2.026, "share_of_its_oxygens_on_Si": 0.31, "share_of_its_oxygens_on_Hf": 0.69}, "Po": {"effective_coordination_number": 4.02, "oxygen_bond_angstrom": 2.117, "share_of_its_oxygens_on_Si": 0.2, "share_of_its_oxygens_on_Hf": 0.8}}, "Si_O_Si_bridges": 43, "oxygens_on_one_Si": 10, "O_O_bonds": 0}, "structure_from_the_learned_potentials": {"cell_angstrom": [10.5, 10.5, 30.0], "elements": "O O O O O O O O O Si O O Si Si O Si Si Si O O O O O O O Si O O O O O Si O O O O O O O O O O Si Si Si O Si O O O Si O O O Si Si O O Si Si Si O Si O Si Si O O Si O Si Si O Hf O O O O O O O Hf Hf O O O Hf Hf O Hf O O O Hf Hf O Hf O O O Hf O O O O O O Hf O O O O Hf O O Hf O Hf Hf O O O O Hf O Hf O O O O O Hf O Hf Hf O Hf Hf O Hf O Hf O O Po O O O O O O O Po O Po O O O O Mg O Po O Mg Po Po O O Mg Mg Mg O O Mg", "tags": "100100010010101110101101110110001101111000110010000000101110111110110000222121121221112121122211111112121211212221111122122112111222221221222122111111111111111111111111111111", "positions_angstrom": [[0.776, 2.252, 9.917], [7.977, 2.748, 6.938], [0.426, 9.484, 7.52], [1.737, 4.003, 11.918], [2.584, 2.646, 5.811], [4.185, 0.449, 6.272], [9.515, 9.741, 5.334], [1.622, 5.711, 9.983], [2.039, 4.202, 7.837], [7.746, 1.691, 8.134], [7.104, 3.237, 12.058], [6.371, 1.012, 7.677], [1.893, 1.148, 9.531], [0.568, 9.525, 5.894], [1.952, 3.551, 15.187], [5.23, 4.757, 9.654], [1.688, 6.166, 11.571], [9.56, 9.828, 8.308], [5.382, 0.389, 10.37], [1.297, 8.131, 5.397], [8.48, 6.469, 10.041], [3.11, 1.519, 10.463], [8.597, 4.931, 5.697], [8.447, 8.01, 12.065], [7.7, 2.225, 9.675], [4.647, 1.826, 10.744], [0.085, 3.268, 6.309], [4.459, 8.253, 10.522], [5.46, 5.72, 10.934], [8.351, 9.051, 7.553], [9.152, 0.88, 8.138], [5.559, 10.349, 6.93], [4.768, 9.943, 14.413], [5.425, 7.416, 12.906], [2.138, 6.81, 7.572], [1.466, 10.182, 10.131], [9.465, 9.084, 9.772], [9.551, 3.524, 11.238], [2.248, 9.756, 15.173], [9.245, 4.48, 8.281], [2.243, 1.184, 7.963], [7.773, 6.522, 7.648], [3.264, 10.197, 13.937], [1.498, 9.362, 11.524], [9.147, 3.828, 6.772], [1.614, 5.299, 5.514], [9.937, 0.699, 12.833], [8.038, 7.598, 5.311], [1.598, 0.23, 5.561], [6.657, 4.666, 8.908], [1.607, 3.85, 6.319], [4.051, 5.562, 8.83], [10.165, 6.702, 6.677], [6.602, 9.758, 5.79], [8.242, 2.528, 11.179], [1.216, 6.734, 6.237], [6.888, 1.391, 15.946], [2.801, 9.61, 12.485], [5.456, 9.328, 9.788], [2.69, 1.112, 6.394], [4.658, 6.991, 11.595], [0.694, 6.118, 12.909], [8.338, 8.069, 10.454], [6.928, 8.737, 10.051], [0.595, 3.002, 11.361], [8.066, 5.465, 8.828], [4.909, 3.181, 9.875], [0.174, 9.758, 12.488], [8.619, 6.443, 6.275], [5.19, 9.317, 8.162], [2.451, 5.576, 8.585], [8.099, 9.102, 5.941], [5.566, 3.918, 22.872], [4.097, 7.418, 24.259], [2.801, 2.171, 24.634], [4.064, 6.076, 20.148], [5.243, 9.168, 24.684], [6.996, 0.407, 18.864], [2.73, 4.136, 18.3], [8.096, 3.919, 22.682], [1.527, 7.431, 18.88], [6.683, 5.668, 23.162], [1.432, 2.171, 23.159], [9.504, 1.781, 20.164], [4.945, 8.907, 17.214], [9.562, 0.626, 14.393], [1.434, 9.17, 23.157], [8.712, 0.56, 16.208], [10.494, 2.168, 24.686], [3.847, 3.846, 16.641], [7.0, 5.718, 20.971], [2.802, 9.172, 24.632], [2.8, 5.674, 24.633], [4.096, 0.418, 24.262], [5.878, 2.235, 19.313], [2.043, 2.219, 20.924], [2.788, 4.031, 20.318], [7.606, 3.638, 19.021], [9.521, 5.044, 16.679], [2.803, 1.302, 13.97], [8.229, 7.298, 16.437], [2.847, 7.42, 22.674], [6.627, 7.59, 19.079], [5.241, 5.667, 24.684], [9.405, 6.056, 19.658], [8.051, 5.671, 24.638], [6.855, 1.955, 21.05], [2.776, 0.337, 20.472], [0.316, 3.92, 22.872], [6.754, 9.307, 21.016], [0.318, 7.42, 22.871], [10.495, 9.17, 24.684], [9.347, 7.419, 24.264], [1.309, 6.077, 16.182], [3.954, 8.946, 20.234], [5.632, 9.356, 19.248], [1.523, 9.175, 20.989], [0.327, 5.87, 18.148], [4.095, 3.917, 24.262], [8.097, 0.419, 22.68], [1.655, 5.622, 21.029], [8.053, 2.171, 24.639], [8.098, 7.418, 22.68], [0.28, 9.136, 18.875], [1.516, 0.342, 18.954], [6.684, 2.17, 23.164], [7.266, 5.723, 17.263], [4.355, 5.838, 16.722], [7.738, 9.302, 16.359], [2.846, 0.42, 22.676], [5.568, 0.42, 22.872], [9.349, 0.418, 24.263], [0.318, 0.419, 22.868], [1.432, 5.671, 23.158], [2.66, 7.404, 20.576], [5.243, 2.168, 24.689], [6.684, 9.169, 23.162], [8.175, 0.377, 20.594], [5.57, 7.418, 22.871], [9.346, 3.919, 24.266], [8.052, 9.172, 24.637], [7.72, 3.773, 16.811], [2.844, 3.92, 22.678], [10.494, 5.67, 24.687], [0.255, 5.002, 14.9], [4.486, 0.769, 19.46], [4.625, 2.248, 12.3], [9.287, 9.183, 20.139], [9.063, 7.008, 14.61], [9.212, 2.376, 17.026], [3.223, 6.346, 12.034], [4.698, 3.516, 20.217], [5.917, 5.65, 19.231], [10.109, 10.459, 17.503], [6.238, 2.538, 13.89], [7.45, 3.91, 14.836], [5.641, 3.328, 17.467], [6.432, 7.36, 15.284], [9.817, 7.677, 17.649], [7.235, 7.271, 13.459], [8.674, 1.082, 11.882], [1.773, 1.289, 15.786], [0.237, 3.91, 19.014], [5.891, 10.208, 16.018], [4.479, 7.541, 15.65], [9.133, 4.042, 20.384], [3.461, 1.76, 16.699], [1.194, 7.806, 11.314], [10.105, 7.758, 13.019], [0.05, 1.848, 18.539], [8.145, 7.49, 20.598], [4.598, 3.61, 14.595], [0.554, 1.839, 12.543], [3.079, 3.167, 13.268]]}, "structure_after_r2SCAN": {"cell_angstrom": [10.5, 10.5, 30.0], "elements": "O O O O O O O O O Si O O Si Si O Si Si Si O O O O O O O Si O O O O O Si O O O O O O O O O O Si Si Si O Si O O O Si O O O Si Si O O Si Si Si O Si O Si Si O O Si O Si Si O Hf O O O O O O O Hf Hf O O O Hf Hf O Hf O O O Hf Hf O Hf O O O Hf O O O O O O Hf O O O O Hf O O Hf O Hf Hf O O O O Hf O Hf O O O O O Hf O Hf Hf O Hf Hf O Hf O Hf O O Po O O O O O O O Po O Po O O O O Mg O Po O Mg Po Po O O Mg Mg Mg O O Mg", "tags": "100100010010101110101101110110001101111000110010000000101110111110110000222121121221112121122211111112121211212221111122122112111222221221222122111111111111111111111111111111", "positions_angstrom": [[0.832, 2.476, 9.801], [7.977, 2.748, 6.938], [0.426, 9.484, 7.52], [1.736, 4.047, 11.935], [2.584, 2.646, 5.811], [4.185, 0.449, 6.272], [9.515, 9.741, 5.334], [1.596, 5.745, 9.953], [2.039, 4.202, 7.837], [7.746, 1.691, 8.134], [7.076, 3.393, 11.889], [6.371, 1.012, 7.677], [1.856, 1.273, 9.498], [0.568, 9.525, 5.894], [2.072, 3.784, 15.056], [5.223, 4.737, 9.634], [1.666, 6.394, 11.453], [9.56, 9.828, 8.308], [5.378, 0.387, 10.345], [1.297, 8.131, 5.397], [8.476, 6.464, 10.039], [3.097, 1.506, 10.439], [8.597, 4.931, 5.697], [8.4, 8.036, 12.013], [7.72, 2.228, 9.666], [4.634, 1.822, 10.705], [0.085, 3.268, 6.309], [4.486, 8.26, 10.551], [5.415, 5.673, 10.944], [8.351, 9.051, 7.553], [9.152, 0.88, 8.138], [5.559, 10.349, 6.93], [4.841, 10.047, 14.047], [5.413, 7.292, 12.932], [2.138, 6.81, 7.572], [1.285, 10.364, 10.084], [9.46, 9.073, 9.761], [9.568, 3.588, 11.226], [2.481, 9.887, 15.187], [9.245, 4.48, 8.281], [2.243, 1.184, 7.963], [7.773, 6.522, 7.648], [3.309, 10.412, 13.812], [1.429, 9.53, 11.45], [9.147, 3.828, 6.772], [1.614, 5.299, 5.514], [9.977, 0.798, 12.797], [8.038, 7.598, 5.311], [1.598, 0.23, 5.561], [6.657, 4.666, 8.908], [1.607, 3.85, 6.319], [4.051, 5.562, 8.83], [10.165, 6.702, 6.677], [6.602, 9.758, 5.79], [8.254, 2.614, 11.147], [1.216, 6.734, 6.237], [7.004, 1.501, 15.466], [2.698, 9.819, 12.421], [5.457, 9.335, 9.778], [2.69, 1.112, 6.394], [4.647, 6.971, 11.58], [0.62, 6.269, 12.7], [8.321, 8.071, 10.412], [6.925, 8.74, 9.997], [0.623, 3.094, 11.298], [8.066, 5.465, 8.828], [4.89, 3.161, 9.808], [0.086, 9.804, 12.421], [8.619, 6.443, 6.275], [5.19, 9.317, 8.162], [2.451, 5.576, 8.585], [8.099, 9.102, 5.941], [5.638, 4.155, 22.326], [4.169, 7.656, 23.713], [2.873, 2.409, 24.088], [4.27, 6.326, 19.729], [5.315, 9.405, 24.139], [7.18, 0.715, 18.308], [2.591, 4.81, 17.793], [8.168, 4.157, 22.136], [1.81, 7.706, 18.366], [6.755, 5.905, 22.617], [1.504, 2.409, 22.613], [9.602, 2.104, 19.916], [4.991, 9.226, 16.812], [9.8, 0.781, 14.38], [1.506, 9.407, 22.611], [8.794, 0.849, 16.095], [10.567, 2.405, 24.14], [3.916, 4.207, 16.279], [7.152, 5.958, 20.449], [2.874, 9.41, 24.086], [2.872, 5.912, 24.087], [4.169, 0.656, 23.716], [5.974, 2.505, 18.772], [2.079, 2.374, 20.365], [2.684, 4.245, 19.796], [7.725, 3.895, 18.614], [9.829, 5.195, 16.454], [2.877, 1.48, 14.012], [8.379, 7.612, 16.26], [2.919, 7.657, 22.129], [6.788, 7.848, 18.535], [5.314, 5.905, 24.138], [9.633, 6.302, 19.2], [8.123, 5.908, 24.092], [6.9, 2.206, 20.516], [2.974, 0.553, 19.944], [0.388, 4.158, 22.327], [6.872, 9.576, 20.48], [0.39, 7.658, 22.326], [10.567, 9.407, 24.139], [9.42, 7.657, 23.719], [1.478, 6.417, 15.683], [4.134, 9.208, 19.778], [5.785, 9.644, 18.724], [1.648, 9.458, 20.401], [0.707, 6.039, 17.785], [4.168, 4.155, 23.717], [8.169, 0.657, 22.134], [1.735, 5.915, 20.49], [8.125, 2.409, 24.093], [8.17, 7.656, 22.134], [0.439, 9.332, 18.516], [1.908, 0.526, 18.209], [6.756, 2.408, 22.618], [7.462, 5.978, 16.915], [4.599, 6.145, 16.486], [7.942, 9.561, 16.212], [2.918, 0.658, 22.13], [5.641, 0.658, 22.326], [9.421, 0.656, 23.717], [0.39, 0.657, 22.322], [1.504, 5.909, 22.613], [2.887, 7.644, 20.057], [5.315, 2.406, 24.143], [6.757, 9.407, 22.616], [8.305, 0.617, 20.071], [5.643, 7.656, 22.325], [9.419, 4.156, 23.72], [8.124, 9.41, 24.091], [7.935, 4.106, 16.479], [2.916, 4.158, 22.132], [10.566, 5.908, 24.141], [0.458, 5.088, 14.65], [4.69, 0.972, 19.017], [4.634, 2.256, 12.245], [9.436, 9.402, 19.786], [9.07, 7.142, 14.461], [9.36, 2.675, 16.745], [3.175, 6.437, 12.01], [4.57, 3.7, 19.426], [6.046, 5.907, 18.729], [10.091, 10.854, 17.54], [6.245, 2.86, 13.758], [7.558, 4.265, 14.513], [5.85, 3.649, 16.938], [6.524, 7.853, 15.105], [10.074, 7.977, 17.26], [7.291, 7.169, 13.397], [8.636, 1.218, 11.975], [2.036, 1.305, 15.961], [0.525, 4.094, 18.832], [6.19, 10.176, 15.46], [4.542, 7.779, 15.322], [9.214, 4.36, 20.009], [3.686, 2.151, 16.626], [1.276, 7.979, 11.129], [10.055, 7.889, 12.958], [0.154, 2.16, 18.318], [8.298, 7.723, 20.092], [4.599, 4.043, 14.312], [0.635, 1.819, 12.352], [3.083, 3.27, 13.175]]}, "run_times": ["melt and quench of 2 cells with the learned potential PET-MAD, 64 runs (174 atoms): 2,159 to 5,844 s each on 4 vCPUs (AMD EPYC, Intel Xeon).", "r²SCAN relaxation, 128 runs (174 atoms): 508 to 2,954 s each on 16 vCPUs (AMD EPYC, Intel Xeon).", "HSE06 single point, 4 runs (174 atoms): 959 to 1,443 s each on 16 vCPUs (AMD EPYC)."]}